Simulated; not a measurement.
{"formula": "CuRhVS4", "space_group": "Imma", "property": "band gap", "method": {"name": "HSE06, without phonons or spin–orbit coupling", "program": "dft", "known_error": "In our tests HSE06 left no gap in two magnets that are measured to have one of about 1 eV or more."}, "notes": ["The calculation keeps the crystal's symmetry, so it could miss a gap that needs orbitals or charges to order, or atoms to pair.", "The remaining notes are on the crystal's structure and ground state.", "Without a U, r²SCAN can turn an insulating sulfide or selenide with moments into a metal, as r²SCAN did GaV₄S₈ in our tests, though most such metals had no gap in HSE06 either.", "r²SCAN can give a metal moments that are too large, or that the real one lacks, and can choose the wrong order."], "values": {"band_gap_eV": 0.0}, "structure": {"cell": {"a": 6.714, "b": 7.118, "c": 9.875}, "sites": [["Cu", "4e", 0, 0.25, 0.631], ["Rh", "4a", 0, 0, 0], ["V", "4c", 0.25, 0.25, 0.25], ["S", "8h", 0, 0.0113, 0.2414], ["S", "8i", 0.2353, 0.25, 0.0076]], "relaxed_in": "r²SCAN", "starting_structure": "a calculated one from the Alexandria database"}, "ground_state": {"method": "r²SCAN", "program": "dft", "energy_above_hull_meV_per_atom": 11, "band_gap_eV": 0.0, "magnetic_order": "ferromagnetic"}, "notes_on_the_results": {"notes": ["It isn't counted as a half-metal in HSE06: the minority spin has a gap of 0.78 eV, but the Fermi level lies at or beyond its lower edge."]}, "run_times": {"this_property": ["HSE06 single point with band energies, 2 runs (14 atoms, 4×4×4 k-mesh, bands at 8 k-points, spin-polarised): 90 to 91 s each on 16 vCPUs (AMD EPYC).", "PBEsol+U single point, 6 runs (14 atoms, 16 k-points, spin-polarised): 8 to 11 s each on 4 vCPUs (AMD EPYC), summing to 57 s.", "PBEsol+U search for the lowest filling of the orbitals (14 atoms, 16 k-points, spin-polarised, light settings): 1.8 min on 4 vCPUs (AMD EPYC).", "Together these used 59 vCPU-minutes."]}}